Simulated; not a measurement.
{"series": "Al(C2H5)2* + CuI* → Al(C2H5)2I* + Cu*, on the clean faces of conductors", "what_changes": "the face", "about": "These values are gathered from the members' own records, and the series may have further members that aren't given here. A pair of members is compared in the methods that have both. The methods disagree on it if two put it in opposite orders, each by more than any stated margin, and it's otherwise too close to tell if one is within that margin. Signs are counted likewise. A percentage is null where the mean size is within the margin. Agreement between methods doesn't show that they're right.", "quantities": [{"quantity": "the reaction's energy, in eV", "methods_and_checks": ["Plane-wave PAW DFT. rev-vdW-DF2 made the structures and vibrations, from starts that learned potentials proposed, and r²SCAN+rVV10, optB88-vdW and RPBE are single points on those structures. optB88-vdW is close kin to rev-vdW-DF2, so their agreement shows little, and RPBE has no dispersion, so it binds large fragments too weakly. A star marks what is adsorbed. Each fragment is alone in its cell on a clean face, where a film that grows is crowded and rough. Energies are electronic, with no zero-point energy unless they say so. Against 9 binding energies of H, O and small molecules on Ru, Rh and Ir, derived from measurements, the mean absolute error was 0.33 eV (29% of the mean size) in rev-vdW-DF2, 0.49 (43%) in r²SCAN+rVV10, 0.33 (29%) in optB88-vdW and 0.29 (25%) in RPBE. In rev-vdW-DF2, all of them were too strong. RPBE's error is mostly that of NH₃ and two alkanes, which it binds too weakly or not at all. In rev-vdW-DF2, 7 differences between them of over 0.2 eV (0.61 on average) were 25% off, and 100% had the right sign. So rev-vdW-DF2 missed our pass mark (0.2 eV and 25%, with differences under 50% off and 85% right in sign). Trends between faces are barely tested. No measured case had a halogen, a precursor or a large ligand, or was on Mo or a compound. In all 26 whole reactions that were checked against tabulated enthalpies (of metal halides, carbonyls and RuO₄), all four methods put the way from the gaseous precursor to the film too far uphill, by a mean 1.6 to 1.9 eV a molecule (47% to 57% of the mean size). Their spread doesn't show this error, and how it's shared among the steps is unknown."], "members": [{"member": "η₂-CuAl(001)", "rev-vdW-DF2": 0.25, "r²SCAN+rVV10": 0.41, "optB88-vdW": 0.18, "RPBE": 0.34}, {"member": "θ-CuAl₂(001)", "note": "Cu* moves distant atoms of the slab by up to 0.63 Å, so its energy may include a change of the face itself.", "rev-vdW-DF2": 0.03, "r²SCAN+rVV10": -0.01, "optB88-vdW": -0.1, "RPBE": 0.06}, {"member": "θ-CuAl₂(101)", "note": "Al(C2H5)2I* is 0.25 eV higher in rev-vdW-DF2 in the lowest pose found with no bond past the usual limit.", "rev-vdW-DF2": -0.19, "r²SCAN+rVV10": -0.21, "optB88-vdW": -0.21, "RPBE": -0.13}], "agreement": {"margin": 0.05, "all methods but RPBE": {"on_each_member's_sign": {"agree": 2, "disagree": 0, "too_close_to_tell": 1}, "on_each_pair's_order": {"agree": 3, "disagree": 0}}, "all methods": {"on_each_member's_sign": {"agree": 2, "disagree": 1}, "on_each_pair's_order": {"agree": 3, "disagree": 0}}, "r²SCAN+rVV10 against rev-vdW-DF2": {"on_each_member's_sign": {"agree": 2, "disagree": 0, "too_close_to_tell": 1}, "on_each_pair's_order": {"agree": 3, "disagree": 0}, "mean_difference": 0.0333, "mean_absolute_difference_as_percent_of_the_mean_size": 46.8, "mean_absolute_difference_in_changes_between_members_as_percent_of_their_mean_size": 45.5}, "optB88-vdW against rev-vdW-DF2": {"on_each_member's_sign": {"agree": 2, "disagree": 0, "too_close_to_tell": 1}, "on_each_pair's_order": {"agree": 3, "disagree": 0}, "mean_difference": -0.0733, "mean_absolute_difference_as_percent_of_the_mean_size": 46.8, "mean_absolute_difference_in_changes_between_members_as_percent_of_their_mean_size": 25.0}, "RPBE against rev-vdW-DF2": {"on_each_member's_sign": {"agree": 2, "disagree": 0, "too_close_to_tell": 1}, "on_each_pair's_order": {"agree": 3, "disagree": 0}, "mean_difference": 0.06, "mean_absolute_difference_as_percent_of_the_mean_size": 38.3, "mean_absolute_difference_in_changes_between_members_as_percent_of_their_mean_size": 13.6}}}, {"quantity": "the barrier, as the rise from the reactants to the highest of them, the top and the products, in eV", "methods_and_checks": ["Plane-wave PAW DFT. rev-vdW-DF2 made the structures and vibrations, from starts that learned potentials proposed, and r²SCAN+rVV10, optB88-vdW and RPBE are single points on those structures. optB88-vdW is close kin to rev-vdW-DF2, so their agreement shows little, and RPBE has no dispersion, so it binds large fragments too weakly. A star marks what is adsorbed. Each fragment is alone in its cell on a clean face, where a film that grows is crowded and rough. Energies are electronic, with no zero-point energy unless they say so. Against 15 barriers of small molecules on Ru, Rh, Ir and NiAl, derived from measurements (three are those of functionals that match molecular beams, one of them RPBE), the mean absolute error was 0.41 eV (46% of the mean size) in rev-vdW-DF2, 0.50 (55%) in r²SCAN+rVV10, 0.35 (39%) in optB88-vdW and 0.16 (18%) in RPBE. On average rev-vdW-DF2 put the 7 from the gas 0.56 eV (77%) too low, the 5 splittings on the surface 0.29 eV (31%) too low and the 3 recombinations 0.28 eV (22%) too high. In rev-vdW-DF2, 29 differences between them of over 0.2 eV (0.87 on average) were 58% off, and 86% had the right sign. So rev-vdW-DF2 missed our pass mark (0.2 eV and 25%, with differences under 50% off and 85% right in sign). RPBE met it. Trends between faces are barely tested. No measured case had a halogen, a precursor or a large ligand, or was on Mo or a silicide. In all 26 whole reactions that were checked against tabulated enthalpies (of metal halides, carbonyls and RuO₄), all four methods put the way from the gaseous precursor to the film too far uphill, by a mean 1.6 to 1.9 eV a molecule (47% to 57% of the mean size). Their spread doesn't show this error, and how it's shared among the steps is unknown."], "members": [{"member": "η₂-CuAl(001)", "rev-vdW-DF2": 0.76, "r²SCAN+rVV10": 0.88, "optB88-vdW": 0.71, "RPBE": 0.85}, {"member": "θ-CuAl₂(001)", "note": "Cu* moves distant atoms of the slab by up to 0.63 Å, so its energy may include a change of the face itself.", "r²SCAN+rVV10": 0.71, "optB88-vdW": 0.54, "RPBE": 0.74}, {"member": "θ-CuAl₂(101)", "note": "Al(C2H5)2I* is 0.25 eV higher in rev-vdW-DF2 in the lowest pose found with no bond past the usual limit.", "rev-vdW-DF2": 0.09, "r²SCAN+rVV10": 0.1, "optB88-vdW": 0.06, "RPBE": 0.2}]}]}